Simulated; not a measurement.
{"formula": "C7H6CuIN4", "space_group": "C2", "property": "electric field gradients and quadrupole couplings", "method": {"name": "r²SCAN+rVV10", "program": "dft", "known_error": "In our tests on 74 crystals, 83 quadrupole couplings of various elements lay typically 10% from the measured ones, and within 25% four times in five, though small ones can be far off."}, "notes": ["The gradients are for atoms at rest. Vzz is the tensor's principal value of largest size. A coupling is the size of eQVzz/h, for the isotope's tabulated quadrupole moment Q (Stone, IAEA, INDC(NDS)-0833, 2021). A site's number counts its element's sites in the structure's order.", "Spin–orbit coupling is left out, which can move the gradients at and beside I. In our tests it moved some heavy elements' by next to nothing, and Bi's in Bi₂Se₃ by over half.", "Our tests had no ²H, and no ¹⁴N in a molecule. Where water or a CH₃, NH₃ or NH₄ group turns, a measured coupling is an average, and can be far smaller.", "The remaining notes are on the crystal's structure and ground state.", "r²SCAN binds monovalent Cu in halides too weakly against divalent Cu and the metal, by 0.3 to 0.5 eV for each Cu atom in our tests against measurement. So it makes the real CuCl, CuBr and CuI unstable, and halides with less Cu too stable.", "r²SCAN+rVV10 puts Cu's and Ag's filled d levels too high, so such a compound's gap is typically 0.6 to 1.1 eV too narrow, and can close."], "caution": "Some of these results are doubtful; see the notes after them.", "values": {"sites": {"Cu1": {"Vzz_1e21_V_per_m2": -3.19, "asymmetry": 0.11, "Vzz_axis": "at 38° to its shortest bond (to N)", "isotope": "63Cu", "quadrupole_coupling_size_MHz": 17.0, "highest_NQR_line_MHz": 8.5}, "Cu2": {"Vzz_1e21_V_per_m2": -4.99, "asymmetry": 0.81, "Vzz_axis": "at 32° to its shortest bond (to N)", "isotope": "63Cu", "quadrupole_coupling_size_MHz": 26.6, "highest_NQR_line_MHz": 14.7}, "C1": {"Vzz_1e21_V_per_m2": -2.45, "asymmetry": 0.15}, "C2": {"Vzz_1e21_V_per_m2": -2.42, "asymmetry": 0.1}, "C3": {"Vzz_1e21_V_per_m2": 2.69, "asymmetry": 0.29}, "C4": {"Vzz_1e21_V_per_m2": -2.58, "asymmetry": 0.28}, "C5": {"Vzz_1e21_V_per_m2": 3.7, "asymmetry": 0.06}, "C6": {"Vzz_1e21_V_per_m2": 2.98, "asymmetry": 0.04}, "C7": {"Vzz_1e21_V_per_m2": 3.21, "asymmetry": 0.68}, "N1": {"Vzz_1e21_V_per_m2": -6.64, "asymmetry": 0.94, "isotope": "14N", "quadrupole_coupling_size_MHz": 3.28, "highest_NQR_line_MHz": 3.23}, "N2": {"Vzz_1e21_V_per_m2": -7.2, "asymmetry": 0.85, "isotope": "14N", "quadrupole_coupling_size_MHz": 3.56, "highest_NQR_line_MHz": 3.43}, "N3": {"Vzz_1e21_V_per_m2": -4.74, "asymmetry": 0.08, "isotope": "14N", "quadrupole_coupling_size_MHz": 2.34, "highest_NQR_line_MHz": 1.8}, "N4": {"Vzz_1e21_V_per_m2": -9.42, "asymmetry": 0.21, "isotope": "14N", "quadrupole_coupling_size_MHz": 4.66, "highest_NQR_line_MHz": 3.74}, "H1": {"Vzz_1e21_V_per_m2": 2.76, "asymmetry": 0.11, "isotope": "2H", "quadrupole_coupling_size_MHz": 0.191, "highest_NQR_line_MHz": 0.148}, "H2": {"Vzz_1e21_V_per_m2": 2.92, "asymmetry": 0.08, "isotope": "2H", "quadrupole_coupling_size_MHz": 0.202, "highest_NQR_line_MHz": 0.156}, "H3": {"Vzz_1e21_V_per_m2": 2.75, "asymmetry": 0.08, "isotope": "2H", "quadrupole_coupling_size_MHz": 0.19, "highest_NQR_line_MHz": 0.146}, "H4": {"Vzz_1e21_V_per_m2": 2.85, "asymmetry": 0.03, "isotope": "2H", "quadrupole_coupling_size_MHz": 0.197, "highest_NQR_line_MHz": 0.149}, "H5": {"Vzz_1e21_V_per_m2": 2.8, "asymmetry": 0.05, "isotope": "2H", "quadrupole_coupling_size_MHz": 0.194, "highest_NQR_line_MHz": 0.148}, "H6": {"Vzz_1e21_V_per_m2": 2.83, "asymmetry": 0.08, "isotope": "2H", "quadrupole_coupling_size_MHz": 0.195, "highest_NQR_line_MHz": 0.15}, "I": {"Vzz_1e21_V_per_m2": -18.5, "asymmetry": 0.28, "isotope": "127I", "quadrupole_coupling_size_MHz": 308, "highest_NQR_line_MHz": 91.1}}}, "structure": {"cell": {"a": 20.887, "b": 6.067, "c": 7.303, "beta": 102.88}, "sites": [["Cu", "2a", 0, 0.003, 0], ["Cu", "2b", 0, 0.0844, 0.5], ["C", "4c", 0.0914, 0.4257, 0.4123], ["C", "4c", 0.0981, 0.3479, 0.1276], ["C", "4c", 0.1641, 0.8518, 0.3756], ["C", "4c", 0.1664, 0.6623, 0.2712], ["C", "4c", 0.2105, 0.013, 0.3671], ["C", "4c", 0.2446, 0.4789, 0.7446], ["C", "4c", 0.2472, 0.2813, 0.8425], ["N", "4c", 0.0542, 0.253, 0.3587], ["N", "4c", 0.0581, 0.2051, 0.1765], ["N", "4c", 0.1203, 0.4902, 0.2714], ["N", "4c", 0.2092, 0.623, 0.1657], ["H", "4c", 0.0978, 0.5074, 0.5465], ["H", "4c", 0.1109, 0.3575, -0.007], ["H", "4c", 0.1268, 0.8747, 0.4561], ["H", "4c", 0.2107, 0.1649, 0.4454], ["H", "4c", 0.2086, 0.6034, 0.7584], ["H", "4c", 0.2133, 0.2481, 0.932], ["I", "4c", 0.0655, 0.8283, 0.7791]], "relaxed_in": "r²SCAN+rVV10", "starting_structure": "a measured one from the Crystallography Open Database"}, "ground_state": {"method": "r²SCAN+rVV10", "program": "dft", "energy_above_hull_meV_per_atom": 243, "magnetic_order": "none"}, "notes_on_the_results": {"notes": ["By Löwdin's projections, Cu1's d orbitals hold 9.81 electrons, and dxy + dx²−y² − (dxz + dyz)/2 − dz² is +0.04, with z along the axis of Vzz; Cu2's d orbitals hold 9.80 electrons, and dxy + dx²−y² − (dxz + dyz)/2 − dz² is +0.07, with z along the axis of Vzz. These counts move charge from anions to cations, so they compare only between sites with like neighbours, and to about 0.03 electron. A positive imbalance makes Vzz more positive, but uneven p orbitals, which aren't counted, often outweigh it.", "Where the asymmetry is near 1, Vzz's sign and axis say little."]}, "run_times": {"this_property": ["r²SCAN+rVV10 single point with electric field gradients (38 atoms, 100 k-points): 96 s on 16 vCPUs (Intel Xeon).", "r²SCAN+rVV10 single point (38 atoms, 100 k-points): 50 s on 16 vCPUs (AMD EPYC).", "Together these used 39 vCPU-minutes."]}}